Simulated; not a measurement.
{"formula": "MgMn2(BO3)2", "space_group": "R3", "property": "refractive index and optical absorption", "method": {"name": "r²SCAN+U by independent particles, moved to HSE06's gap, without excitons, local fields, phonons or spin–orbit coupling", "program": "dft", "known_error": "We have no test on magnets, and in our tests on 54 other crystals with direct gaps over 1.2 eV, it missed the refractive index measured below the gap by 3% on average."}, "notes": ["In a magnet one shift for all transitions is crude, and those within an ion's own shell, which colour many such crystals, are missing.", "The onsets share the error of HSE06's gap. We have no test on such salts of divalent manganese, and in our tests on ten ionic halides without moments, to which it gave 4 to 6 eV, HSE06 was 1.1 to 2.6 eV narrower than the measured band gap.", "The remaining notes are on the crystal's structure and ground state.", "In our tests on oxides of divalent Mn or Ni, the gap in r²SCAN with a U was mostly too narrow, by up to 1.8 eV.", "r²SCAN+U can choose the wrong magnetic order, or give one to a crystal that really has none."], "caution": "The crystal's structure or ground state is in some doubt; see the notes after the results.", "values": {"refractive_index_at_long_wavelengths": 1.76, "electronic_permittivity": 3.08, "refractive_index_at_589_nm": 1.78, "refractive_index_at_589_nm_by_polarisation": {"across c": 1.8, "along c": 1.74}, "birefringence_at_long_wavelengths": 0.053, "birefringence_at_589_nm": 0.056, "abbe_number": 51, "onset_of_direct_absorption_at_1_per_μm_eV": 5.37, "onset_above_band_gap_eV": 0.91, "onset_of_direct_absorption_at_10_per_μm_eV": 5.48, "direct_absorption_at_589_nm_per_μm": 0, "efficiency_of_an_ideal_solar_cell_0.5_μm_thick_by_direct_absorption_percent": 0.0}, "structure": {"cell": {"a": 4.849, "c": 16.235}, "sites": [["Mg", "3a", 0, 0, 0], ["Mn", "3a", 0, 0, 0.1891], ["Mn", "3a", 0, 0, 0.3767], ["B", "3a", 0, 0, 0.6059], ["B", "3a", 0, 0, 0.766], ["O", "9b", 0.0288, 0.6236, 0.4301], ["O", "9b", 0.0553, 0.373, 0.2746]], "relaxed_in": "r²SCAN+U (U = 1.7 eV on Mn)", "starting_structure": "a calculated one from the Materials Project"}, "ground_state": {"method": "r²SCAN+U", "program": "dft", "energy_above_hull_meV_per_atom": 37, "magnetic_order": "ferrimagnetic"}, "notes_on_the_results": {"notes": ["Every transition is moved up by 0.98 eV, which makes the least direct gap 4.73 eV, as in HSE06. The band gap in HSE06 is 4.46 eV, and without a phonon or the flip of a spin nothing is absorbed between the two.", "The transition across r²SCAN+U's least direct gap, at Γ, is weak: its Kane energy 2|p|²/m is 0.01 eV, as a mean over polarisations (0.02 across c and 0.00 along c). That is summed over the 2 transitions within about 0.03 eV of the lowest. The first transition at that point whose mean Kane energy is 1 eV or more lies 1.57 eV higher.", "Direct absorption that is under 1 per μm, but can still matter in a thick piece, begins at the least direct gap of 4.73 eV.", "Some polarisation reaches 1 per μm at 5.36 eV, and at 5.44 eV all of them do, a spread of 0.09 eV. By axis, it is first reached at 5.36 eV across c and 5.44 eV along c.", "Up to 12 eV, the mean ε₂, smoothed by 0.1 eV, has peaks of 0.53 at 5.6 eV and 3.5 at 10.0 eV.", "The remaining notes are on the crystal's structure and ground state.", "The crystal's relaxation moved far from the starting structure.", "The crystal's relaxation began in space group P1 with 11 atoms in the primitive cell, and ended within 0.03 Å of the higher symmetry of space group R3."]}, "run_times": {"this_property": ["HSE06 single point with band energies (11 atoms, 48 k-points, bands at 6 k-points, spin-polarised): 32 s on 16 vCPUs (AMD EPYC).", "r²SCAN+U single point with independent-particle optics (11 atoms, 360 k-points, 180-point k-mesh for the optics, 79 bands, k·p interpolation between the k-points, spin-polarised): 51 s on 16 vCPUs (AMD EPYC).", "r²SCAN+U single point with independent-particle optics (11 atoms, 360 k-points, 1 k-point for the optics, 28 empty bands, spin-polarised): 62 s on 16 vCPUs (AMD EPYC).", "Together these used 39 vCPU-minutes."]}}